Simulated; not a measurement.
{"formula": "LaGeSi", "space_group": "Imma", "property": "optical response and colour of a metal", "method": {"name": "r²SCAN", "program": "dft", "known_error": "In our tests on 21 metals, its reflectance near 633 nm missed the measured one by 4 percentage points in the median, but by 19 to 28 in copper, TiN and AuAl₂, and in an earlier test by 38 in VN."}, "notes": ["The spectrum is that of independent particles, without local fields or spin–orbit coupling. The free electrons' damping isn't calculated, but taken as 0.1 eV. The transitions between bands are smeared by 0.1 eV, and their lifetimes, which would smooth peaks and dips, are left out.", "A reflectance is a flat surface's at normal incidence, and the colour is that of its mirror reflection in daylight. They and ε are means over polarisations. The film is free-standing and has that mean ε, and the sunlight is AM1.5G. The sphere is far smaller than the wavelength, and a value for a range is a mean over photon energy. The dip is the lowest clear local minimum from 390 to 750 nm, and its place is only rough.", "r²SCAN misplaces the f levels of La, so the transitions from or to them are unreliable.", "The lowest plasmon is taken as the first energy at which ε₁ rises through zero with an ε₂ under 2, or under 5 if that zero is sharp. The strongest peak of energy loss can lie far higher. Over 8 eV ε₁ often grazes zero, so the plasmon can be many eV wide, and another zero could have counted. Its energy hasn't been tested against measurement."], "structure": {"cell": {"a": 4.327, "b": 4.47, "c": 14.213}, "sites": [["La", "4e", 0, 0.25, 0.1267], ["Ge", "4e", 0, 0.25, 0.5436], ["Si", "4e", 0, 0.25, 0.713]], "relaxed_in": "r²SCAN", "starting_structure": "a calculated one from the Open Quantum Materials Database"}, "values": {"unscreened_plasma_energy_of_free_electrons_eV": 4.7, "least_unscreened_plasma_energy_over_polarisations_eV": 4.64, "polarisation_of_plasmon_and_onset": "none, as they are those of the mean ε", "lowest_plasmon_eV": 14.25, "interband_onset_eV": null, "reflectance_percent": {"450 nm": 46, "550 nm": 53, "633 nm": 58, "650 nm": 59}, "permittivity_at_633_nm": {"ε1": -5.0, "ε2": 17}, "dip_in_reflectance": {"wavelength_nm": 460, "reflectance_percent": 46}, "interband_ε2": {"0.5 eV": 66, "0.75 eV": 51, "1 eV": 39, "1.25 eV": 29, "1.5 eV": 24, "2 eV": 16, "3 eV": 15, "5 eV": 9.3}, "plasmonic_quality_−ε1/ε2_at_633_nm": 0.3, "colour_CIELAB": {"L*": 78, "a*": 2, "b*": 7, "C*": 7}, "sunlight_absorbed_by_an_opaque_piece_percent": 39, "daylight_through_a_10_nm_film_percent": 29, "width_of_hyperbolic_range_eV": 0.0, "absorption_of_a_small_sphere_in_water_um2_per_um3": {"400 to 700 nm": 17, "700 to 1350 nm": 5.0}, "mean_interband_ε2_from_800_to_2500_nm": 40}, "ground_state": {"method": "r²SCAN", "program": "dft", "energy_above_hull_meV_per_atom": 17, "magnetic_order": "none"}, "notes_on_the_results": {"notes": ["The free electrons' plasma energy is 4.70 eV (4.8 along a, 4.6 along b and 4.6 along c). The mean ε₁ first rises through zero at 2.64 eV, but with an ε₂ of 13 that is too damped to count as a plasmon. The lowest zero that is sharp, or has little loss, is the plasmon at 14.25 eV.", "The mean ε₂ of the transitions between bands is already over 1 at 0.3 eV, the lowest energy that is looked at, so no onset is given. A clear window, in which it stays under 1 just above the plasmon, is looked for only where the plasmon lies under 5 eV.", "At 633 nm, by axis, ε is −2.0 + 16i along a, −2.2 + 20i along b and −11 + 15i along c. Depending on the polarisation, it reflects 52% along a, 56% along b and 67% along c, a contrast of 14 points by the unrounded values.", "The absorption of a small sphere of it in water has no strong, clear peak between 0.5 and 5 eV, but rises to 56 μm² per μm³ by 5 eV. The sphere's plasmon needs ε₁ near −3.5 and a small ε₂.", "From 2.93 eV to 3.47 eV, ε₁ is negative for one polarisation and positive for another, and that is the widest of several such stretches. But to count as hyperbolic it has to be larger in size than ε₂ in both, and no such range is 0.05 eV wide. Within that stretch it comes nearest at 3.00 eV, where ε is −0.83 + 15i along a, 0.92 + 14i along b and −1.1 + 17i along c."]}, "run_times": {"this_property": ["r²SCAN single point with independent-particle optics (6 atoms, 400 k-points, 200-point k-mesh for the optics, 94 bands, k·p interpolation between the k-points): 62 s on 4 vCPUs (AMD EPYC)."]}}